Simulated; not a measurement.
{"step": "Ti(N(CH3)2)2Cl2* → Ti(N(CH3)2)2Cl* + Cl*", "face": "Al₃Ti(110)", "about": "Part of a network of reactions for the thermal atomic layer deposition of Al3Ti on itself. The slab was cut from the crystal at rev-vdW-DF2's lattice (a = 3.833, c = 8.610 Å), and is 8.1 Å thick, with its lowest 57% of atoms held and Al outermost. In rev-vdW-DF2 it had the lowest surface energy of 23 endings of 9 low-index faces that aren't polar, each in its smallest cell, at chemical potentials midway between those of the film's equilibria with its two neighbouring solids. In rev-vdW-DF2's tests of this slab with Cl, CO and an adatom, a finer k-mesh than the energies' moved an energy of adsorption by up to 0.03 eV (1.9%), a wider cell (where the site was the same) by 0.007 eV (0.5%), and more held layers by 0.07 eV (4.5%), where the percentages are of those energies' mean size.", "method": "Plane-wave PAW DFT in our DFT code. rev-vdW-DF2 made the structures and vibrations, from starts that learned potentials proposed, and r²SCAN+rVV10, optB88-vdW and RPBE are single points on those structures. optB88-vdW is close kin to rev-vdW-DF2, so their agreement shows little, and RPBE has no dispersion, so it binds large fragments too weakly. A star marks what is adsorbed. Each fragment is alone in its cell on a clean face, where a film that grows is crowded and rough. Energies are electronic, with no zero-point energy unless they say so. The slab is Al66Ti18, with its lowest 48 atoms held, in a cell of 1.40 nm² by 25 Å, with a dipole correction. Its k-mesh is 2×2 shifted for structures and 3×3 shifted for energies, which are extrapolated from a Gaussian smearing of 0.2 eV. Each energy had a search for lower electronic states. rev-vdW-DF2's also tested for a magnet, and the other methods have spin only where it found one. Wavenumbers are with the slab held still, so by the reduced mass the stretch of a bond to one of its atoms is too low, by up to about half where that atom is much the lighter. Reactants and products are each at their lowest found, and apart, from runs that aren't among those timed here. For a metal complex that any cycle doses, a whole silane, H2, O2, O3 and N2O, that is only among the forms in which it lands from the gas. Free molecules and solids were relaxed in rev-vdW-DF2 too, in cells and meshes of their own, and each method has one cutoff for them and the slab. Atoms count as bonded within 1.22 times the sum of their covalent radii plus 0.1 Å, and hollows of different stacking aren't told apart.", "search": "The learned potential PET-MAD began 18 scans and 40 guesses with the bonds half made, and refined the lowest, which it also tried at 24 other places. Another learned potential climbed from 32 copies of the lowest tops. DFT tried 1 of the lowest paths, and a lower one may exist. Moves between sites and conformers are taken to be faster than the step. One calculator jumped between all these structures, which is the likely cause of any warning on its trajectory's energy.", "known_errors": ["Against 15 barriers of small molecules on Ru, Rh, Ir and NiAl, derived from measurements (three are those of functionals that match molecular beams, one of them RPBE), the mean absolute error was 0.41 eV (46% of the mean size) in rev-vdW-DF2, 0.50 (55%) in r²SCAN+rVV10, 0.35 (39%) in optB88-vdW and 0.16 (18%) in RPBE. On average rev-vdW-DF2 put the 7 from the gas 0.56 eV (77%) too low, the 5 splittings on the surface 0.29 eV (31%) too low and the 3 recombinations 0.28 eV (22%) too high. In rev-vdW-DF2, 29 differences between them of over 0.2 eV (0.87 on average) were 58% off, and 86% had the right sign. So rev-vdW-DF2 missed our pass mark (0.2 eV and 25%, with differences under 50% off and 85% right in sign). RPBE met it. Trends between faces are barely tested. No measured case had a halogen, a precursor or a large ligand, or was on Mo or a silicide.", "In all 26 whole reactions that were checked against tabulated enthalpies (of metal halides, carbonyls and RuO₄), all four methods put the way from the gaseous precursor to the film too far uphill, by a mean 1.6 to 1.9 eV a molecule (47% to 57% of the mean size). Their spread doesn't show this error, and how it's shared among the steps is unknown.", "A random 162 steps were searched again on PET-MAD alone, about three times as hard and from another seed. In rev-vdW-DF2 its top was over 0.1 eV lower (about 14% of a typical barrier) in 24, and that much higher in 11. Only 10 of the lower ones were converged saddles that lead to the products, and those were at most 0.5 eV lower.", "As a test of the program alone, VASP made r²SCAN+rVV10 single points on the same structures for 1099 steps of smaller fragments without spin. Its barriers differed from our DFT code's by a mean 0.004 eV (0.6% of their mean size), and by at most 0.03."], "outcome": "The top is a saddle that was converged on DFT's forces, with a negative curvature along its mode. DFT relaxations from its two sides gave the structures before and after it. Those could stop at 0.05 eV/Å, so either may be a shelf and no true minimum.", "top_above_the_reactants_eV": {"rev-vdW-DF2": 0.53, "r²SCAN+rVV10": 0.5, "optB88-vdW": 0.52, "RPBE": 0.4, "range": "0.13 eV, 27% of their mean size (0.03 eV without RPBE)"}, "top_above_the_free_molecule_eV": {"rev-vdW-DF2": -1.65, "r²SCAN+rVV10": -1.81, "optB88-vdW": -1.71, "RPBE": 0.23, "range": "2.04 eV, 151% of their mean size (0.16 eV without RPBE)", "signs": "differ, but only by RPBE's"}, "reaction_energy_eV": {"rev-vdW-DF2": 0.16, "r²SCAN+rVV10": 0.16, "optB88-vdW": 0.15, "RPBE": -0.15, "range": "0.31 eV, 200% of their mean size (0.01 eV without RPBE)", "signs": "differ, but only by RPBE's"}, "rates": {"about": "By transition-state theory, at kT/h over the highest in free energy of the top and the two sides, with no tunnelling, diffusion or count of equivalent paths. Where two fragments meet, a constant is per site, and is to be multiplied by both coverages. The adsorbate's atoms vibrate harmonically on a rigid slab, with imaginary modes and those under 50 cm⁻¹ raised to that, which understates the entropy of what is loosely bound.", "°C": [200, 300, 400], "forward": {"rev-vdW-DF2_zero_point_change_to_the_top_eV": -0.03, "rev-vdW-DF2_prefactor_over_the_top_at_300_°C_per_s": "1.1e+13", "log10_rate_constant_per_s": {"rev-vdW-DF2": [7.7, 8.7, 9.4], "r²SCAN+rVV10": [8.1, 9.0, 9.6], "optB88-vdW": [7.8, 8.8, 9.4], "RPBE": [9.1, 9.8, 10.4], "range": [1.4, 1.1, 1.0], "range_without_RPBE": [0.4, 0.3, 0.2]}}, "backward": {"rev-vdW-DF2_zero_point_change_to_the_top_eV": 0.02, "rev-vdW-DF2_prefactor_over_the_top_at_300_°C_per_s": "3.5e+11", "log10_rate_constant_per_s": {"rev-vdW-DF2": [7.4, 8.1, 8.6], "r²SCAN+rVV10": [7.7, 8.4, 8.8], "optB88-vdW": [7.4, 8.1, 8.6], "RPBE": [5.5, 6.5, 7.3], "range": [2.2, 1.9, 1.5], "range_without_RPBE": [0.3, 0.3, 0.2]}}, "from_the_gas": {"about": "Of an ideal gas that is trapped at every collision, and then either leaves or takes this step, on 15 sites a nm².", "collisions_per_site_and_s_at_10_Pa": [5600.0, 5100.0, 4700.0], "log10_chance_per_collision": {"rev-vdW-DF2": [0.0, 0.0, 0.0], "r²SCAN+rVV10": [0.0, 0.0, 0.0], "optB88-vdW": [0.0, 0.0, 0.0], "RPBE": [-11.7, -11.1, -10.6], "range": [11.7, 11.1, 10.6], "range_without_RPBE": [0.0, 0.0, 0.0]}}}, "in_rev-vdW-DF2": {"apart": {"Ti(N(CH3)2)2Cl2*": "Ti to 4 Al and 1 Ti; N to 1 Al (×2); Cl to 1 Al (×2)", "Ti(N(CH3)2)2Cl*": "Ti to 4 Al and 1 Ti; N to 1 Al (×2)", "Cl*": "Cl to 2 Al"}, "along_the_path": {"before": {"eV_against_the_top_on_the_structures_mesh": -0.51, "parting_Ti1–Cl21_Å": 2.39, "bonded": "Ti to 4 Al and 1 Ti; N to 1 Al (×2); Cl to 1 Al (×2)"}, "top": {"eV_against_the_top_on_the_structures_mesh": 0.0, "parting_Ti1–Cl21_Å": 3.4, "bonded": "Ti to 4 Al and 1 Ti; N to 1 Al (×2); Cl to 1 Al; Cl to 2 Al"}, "after": {"eV_against_the_top_on_the_structures_mesh": -0.38, "parting_Ti1–Cl21_Å": 4.95, "bonded": "Ti to 4 Al and 1 Ti; N to 1 Al (×2); Cl to 1 Al (×2)"}}, "at_the_top": {"bonds_to_the_slab_Å": {"Ti1–Ti(s)": [2.74], "Ti1–Al(s)": [2.86, 2.9, 2.92, 3.04], "N6–Al(s)": [2.0], "N15–Al(s)": [1.99], "Cl20–Al(s)": [2.44], "Cl21–Al(s)": [2.46, 2.52]}, "own_bonds_Å": {"Ti1–N6": 2.18, "C2–N6": 1.48, "N6–C7": 1.49, "Ti1–N15": 2.22, "C11–N15": 1.48, "N15–C16": 1.48, "Ti1–Cl20": 2.4}, "bader_charge_e": -1.9, "bader_charges_e": {"Ti1": 1.22, "C2": 0.28, "N6": -1.35, "C7": 0.3, "C11": 0.29, "N15": -1.35, "C16": 0.29, "Cl20": -0.75, "Cl21": -0.85}, "work_function_eV": {"clean": 4.3, "with_it": 3.83}, "d_band_centre_of_the_bonded_atoms_when_clean_eV": 1.23, "moment_of_the_cell_μB": 0.3, "largest_move_of_a_slab_atom_Å": 0.2, "wavenumbers_cm-1": "81i 59 71 82 111 122 134 142 161 180 188 192 202 212 218 233 253 260 280 283 295 309 326 397 409 508 513 880 884 1009 1011 1066 1067 1083 1083 1119 1122 1192 1195 1384 1385 1412 1413 1417 1420 1435 1436 1438 1441 1451 1453 2873 2885 2890 2900 2923 2935 2939 2952 3013 3023 3035 3045", "structure_Å": "Ti1 0.00 0.00 1.50; C2 2.64 1.15 2.69; H3 3.34 2.00 2.79; H4 3.12 0.38 2.07; H5 2.47 0.73 3.70; N6 1.37 1.60 2.08; C7 0.93 2.79 2.86; H8 0.64 2.51 3.89; H9 1.77 3.51 2.92; H10 0.08 3.29 2.39; C11 -2.49 -1.53 2.81; H12 -2.33 -1.12 3.83; H13 -3.04 -2.48 2.91; H14 -3.11 -0.82 2.26; N15 -1.20 -1.76 2.13; C16 -0.52 -2.85 2.89; H17 0.36 -3.23 2.35; H18 -0.20 -2.50 3.88; H19 -1.22 -3.69 3.03; Cl20 -1.75 1.41 2.33; Cl21 2.62 -2.10 2.05; Ti(s) 0.02 -0.05 -1.24; Al(s) -1.37 -2.20 0.20; Al(s) 1.43 2.07 0.15; Al(s) 1.38 -2.21 -0.07; Al(s) -1.38 2.09 0.01; Al(s) 4.11 -2.20 0.01"}}, "doubts": ["Some of these results are doubtful; see the notes after them."], "notes_on_the_results": {"doubts": ["The top has a moment in r²SCAN+rVV10 that differs from rev-vdW-DF2's by over 2 μB, so that energy may include the slab's own magnetism."]}, "run_times": ["a search for a fragment's poses with the learned potential PET-MAD (105 atoms): 1,803 s on 16 vCPUs (Intel Xeon).", "a search for a step's saddles with the learned potential PET-MAD (105 atoms): 518 s on 16 vCPUs (Intel Xeon).", "rev-vdW-DF2 search for a saddle and its ends in our DFT code, with the learned potential PET-MAD choosing the steps (105 atoms): 560 s on 16 vCPUs (AMD EPYC).", "rev-vdW-DF2 relaxation of a slab in our DFT code (84 atoms): 22 s on 16 vCPUs (AMD EPYC).", "rev-vdW-DF2 single point on a slab in our DFT code, with a search for lower electronic states, 2 runs (84 atoms): 16 to 228 s each on 16 vCPUs (AMD EPYC).", "r²SCAN+rVV10 single point on a slab in our DFT code, with a search for lower electronic states (84 atoms): 87 s on 16 vCPUs (AMD EPYC).", "optB88-vdW single point on a slab in our DFT code, with a search for lower electronic states (84 atoms): 23 s on 16 vCPUs (AMD EPYC).", "RPBE single point on a slab in our DFT code, with a search for lower electronic states (84 atoms): 21 s on 16 vCPUs (AMD EPYC).", "searches for saddles and their ends with a learned potential, and not DFT (105 atoms): 9 s on one shared H100.", "rev-vdW-DF2 single point on a slab in our DFT code, with a search for lower electronic states (105 atoms): 370 s on 32 vCPUs (Intel Xeon).", "r²SCAN+rVV10 single point on a slab in our DFT code, with a search for lower electronic states (105 atoms): 970 s on 32 vCPUs (Intel Xeon).", "optB88-vdW single point on a slab in our DFT code, with a search for lower electronic states (105 atoms): 401 s on 32 vCPUs (Intel Xeon).", "RPBE single point on a slab in our DFT code, with a search for lower electronic states (105 atoms): 225 s on 32 vCPUs (Intel Xeon).", "rev-vdW-DF2 force constants of an adsorbate by finite differences in our DFT code, 4 runs (105 atoms): 672 to 1,871 s each on 16 vCPUs (AMD EPYC, Intel Xeon)."]}